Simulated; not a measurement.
{"material": "amorphous SiO₂/largely crystalline HfO₂ with an oxide layer of 50% Lu and 50% Mg", "family": "dipole layers between amorphous silica and largely crystalline hafnia", "design": {"dopant": "Mg", "codopant": "Lu", "share": 50}, "added_cations_1e14_per_cm2": {"Lu": 3.63, "Mg": 3.63}, "method": "Learned potentials made this structure. NEP89 quenched the two films, and PET-MAD relaxed them, and then, with every mass set to 25 u, melted the middle of the stack at 5000 K, held it at 3200 K for 4.5 ps, cooled it to 1400 K in 9 ps and then to 100 K, and relaxed it. r²SCAN at 500 eV (PAW, Γ point, dipole correction) then relaxed it for up to 12 steps, towards 0.12 eV/Å. Atoms tagged 0 stayed where the potentials put them, and those tagged 2 moved as one body. The undoped stacks' and crystalline oxides' values were calculated beforehand in the DFT code, with the same PAW files. A threshold shift is the vacuum step of a blank, which is the same stack with a layer of HfO₂, less this stack's.", "check_against_measurements": "This method missed its check: for six elements, differences between mean shifts were 0.32 V off, where 0.25 was allowed and predicting no change gives 0.44. That supports a large change's direction, and not its size. The other quantities are unchecked. No measured shift was compared for Lu.", "limits": "There is no silicon channel, gate metal or fixed charge, and the layer was put at the interface by hand. The potentials have no explicit long-range electrostatics. PET-MAD's energies favour large dipoles more than r²SCAN's do, so it probably exaggerates differences between layers. The slab's free faces can set its gap. The melt's height is fixed by an assumed volume for each oxide, which the added thickness mostly repeats.", "note": "This is one small glass. Its step scatters from glass to glass by 0.6 to 1.2 V, depending on the layer, so only the mean of many is a prediction. A state's shares are as the DFT code divides it among the atoms, and another division would give other shares.", "zero_of_the_shifts": "The blank only adds HfO₂ to HfO₂, which should shift nothing, yet its vacuum step lies 0.26 ± 0.05 V from that of the stack with no layer, for an unknown cause. So the zero of these shifts is unsure by about that much, and those from the blank were mostly more negative than the measured ones.", "threshold_shift_of_all_cells_V": {"mean": -0.289, "standard_error": 0.077, "cells": 128, "mean_from_the_stack_with_no_layer": -0.025}, "r2SCAN": {"vacuum_step_hafnia_less_silica_eV": -1.764, "slab_gap_eV": 4.082, "highest_filled_state_shares": {"O": 0.94, "Si": 0.02, "Hf": 0.0, "Mg": 0.0, "Lu": 0.03}, "lowest_empty_state_shares": {"O": 0.4, "Si": 0.0, "Hf": 0.6, "Mg": 0.0, "Lu": 0.0}, "threshold_shift_V": 0.302, "largest_force_left_eV_per_angstrom": 0.257, "dopants": {"Lu": {"effective_coordination_number": 5.46, "oxygen_bond_angstrom": 2.219, "share_of_its_oxygens_on_Si": 0.52, "share_of_its_oxygens_on_Hf": 0.67}, "Mg": {"effective_coordination_number": 3.49, "oxygen_bond_angstrom": 1.942, "share_of_its_oxygens_on_Si": 0.92, "share_of_its_oxygens_on_Hf": 0.31}}, "Si_O_Si_bridges": 37, "oxygens_on_one_Si": 22, "O_O_bonds": 0}, "structure_from_the_learned_potentials": {"cell_angstrom": [10.5, 10.5, 29.0], "elements": "O Si O O O O O O O O O O O Si Si Si O O Si Si O O O O Si Si O Si Si O Si O Si O O O O Si O Si Si O O O Si O O O O O Si O O O O O O O Si O Si O Si O O Si Si Si Si O O O Hf O O Hf Hf O O O O O O O O O O O O Hf O O O Hf O Hf O O O O O O Hf O Hf O O Hf Hf Hf O O Hf O O O Hf Hf O O O O Hf O Hf Hf O Hf O Hf O Hf O O Hf Hf O O O Hf O O O Hf O O Mg Lu O Mg O O O Mg Lu O Mg Lu Lu O O O", "tags": "011001110001000011001101111100011001001110000010100101100001111000110011111211222221112122211112112122211122112122221122112121221122211222111212111111111111111111", "positions_angstrom": [[9.02, 7.674, 6.377], [10.128, 7.757, 11.638], [3.725, 7.72, 10.589], [6.569, 7.898, 8.987], [5.704, 0.952, 8.029], [0.198, 0.906, 19.404], [8.887, 7.713, 10.6], [3.755, 6.504, 12.853], [7.184, 9.766, 6.439], [5.627, 4.313, 5.811], [6.888, 3.154, 7.696], [9.231, 3.822, 13.1], [9.786, 10.264, 6.337], [10.114, 6.482, 6.715], [3.222, 9.884, 6.657], [6.782, 3.162, 6.068], [10.166, 6.632, 12.786], [1.186, 3.776, 12.052], [4.653, 4.762, 7.077], [9.652, 3.538, 6.352], [5.685, 6.06, 10.713], [1.104, 7.278, 10.988], [3.261, 10.345, 8.209], [5.849, 2.809, 10.112], [6.261, 4.642, 14.339], [2.256, 7.942, 9.998], [1.825, 9.493, 10.078], [0.836, 5.18, 16.074], [9.175, 4.836, 8.974], [6.327, 1.685, 5.577], [5.993, 0.391, 6.505], [3.19, 5.083, 10.91], [3.707, 1.578, 13.445], [0.166, 2.249, 6.21], [3.303, 5.57, 6.652], [10.088, 1.721, 11.71], [5.41, 5.811, 8.043], [2.508, 6.942, 7.069], [5.549, 3.473, 18.019], [5.9, 2.718, 11.776], [7.845, 8.698, 9.724], [2.224, 7.022, 8.662], [3.272, 8.268, 6.577], [9.987, 6.098, 8.307], [8.67, 9.215, 6.868], [1.891, 0.118, 6.036], [7.399, 9.886, 10.641], [4.352, 3.371, 7.913], [7.146, 1.834, 12.252], [10.084, 5.055, 5.905], [0.534, 0.724, 6.74], [9.675, 4.178, 10.405], [1.067, 7.062, 6.358], [2.532, 1.645, 10.074], [2.344, 0.806, 13.109], [8.748, 9.251, 8.489], [8.274, 3.358, 5.496], [9.363, 3.619, 7.935], [5.638, 2.512, 8.502], [4.396, 2.084, 12.034], [4.196, 6.314, 11.318], [6.945, 3.43, 15.285], [10.125, 3.404, 11.806], [4.597, 10.316, 5.937], [0.81, 0.624, 8.369], [6.348, 6.304, 9.243], [3.43, 4.197, 15.128], [2.022, 9.877, 16.369], [2.168, 0.381, 9.259], [7.698, 5.417, 9.238], [10.257, 9.263, 12.27], [1.636, 8.786, 17.643], [0.437, 0.354, 13.179], [1.428, 5.913, 17.476], [0.178, 8.876, 19.804], [1.9, 0.886, 23.071], [1.922, 10.261, 19.361], [0.236, 6.165, 19.726], [3.649, 7.284, 23.503], [3.649, 10.091, 23.444], [7.148, 10.093, 23.452], [7.151, 2.035, 23.502], [3.649, 4.842, 23.449], [5.638, 6.462, 18.075], [9.135, 8.993, 17.714], [7.215, 5.886, 14.304], [8.889, 4.889, 21.495], [3.563, 8.9, 19.74], [8.898, 7.61, 21.688], [8.898, 0.888, 23.074], [5.398, 10.137, 21.49], [7.111, 4.263, 19.946], [2.085, 5.184, 14.917], [5.477, 10.384, 19.344], [4.801, 5.004, 14.979], [1.9, 6.136, 23.076], [2.136, 0.709, 17.36], [3.44, 6.106, 19.326], [8.888, 10.137, 21.49], [3.268, 3.022, 14.05], [7.147, 4.844, 23.457], [5.398, 4.888, 21.495], [5.4, 0.887, 23.075], [9.122, 1.061, 17.398], [8.91, 4.918, 19.418], [5.174, 1.073, 17.394], [3.649, 2.032, 23.502], [0.15, 3.473, 21.976], [7.082, 2.351, 17.219], [10.474, 2.508, 17.971], [1.897, 4.884, 21.493], [3.492, 9.288, 16.009], [3.651, 8.722, 21.973], [1.9, 2.358, 21.684], [5.399, 7.609, 21.69], [1.897, 10.133, 21.488], [1.865, 4.893, 19.4], [0.019, 7.472, 18.252], [0.147, 10.092, 23.441], [0.15, 7.284, 23.502], [0.838, 9.996, 15.262], [1.839, 3.08, 18.501], [0.15, 8.721, 21.972], [0.389, 3.656, 16.351], [7.149, 3.478, 21.979], [8.906, 10.35, 19.266], [7.151, 7.286, 23.504], [3.65, 3.473, 21.975], [7.17, 1.037, 19.075], [5.467, 10.199, 15.882], [0.151, 2.033, 23.501], [8.898, 6.138, 23.079], [5.402, 2.36, 21.69], [3.656, 0.912, 19.562], [5.288, 4.974, 19.352], [5.4, 6.137, 23.08], [8.899, 2.361, 21.688], [0.148, 4.842, 23.447], [7.199, 9.011, 19.751], [3.709, 2.413, 18.106], [3.738, 3.668, 19.85], [1.899, 7.607, 21.686], [10.452, 3.645, 19.805], [7.149, 8.727, 21.976], [5.977, 3.998, 12.802], [7.042, 8.906, 15.769], [8.053, 2.381, 13.949], [3.777, 7.682, 17.962], [5.396, 9.114, 17.791], [2.805, 3.201, 11.006], [3.328, 3.579, 16.566], [8.654, 3.519, 17.937], [9.345, 0.908, 14.165], [8.392, 0.788, 11.271], [1.784, 5.753, 12.628], [8.727, 6.472, 18.187], [9.057, 5.652, 14.03], [8.858, 10.16, 15.799], [7.168, 7.84, 17.644], [4.715, 0.713, 14.327], [10.185, 6.16, 15.596], [7.13, 0.951, 15.757]]}, "structure_after_r2SCAN": {"cell_angstrom": [10.5, 10.5, 29.0], "elements": "O Si O O O O O O O O O O O Si Si Si O O Si Si O O O O Si Si O Si Si O Si O Si O O O O Si O Si Si O O O Si O O O O O Si O O O O O O O Si O Si O Si O O Si Si Si Si O O O Hf O O Hf Hf O O O O O O O O O O O O Hf O O O Hf O Hf O O O O O O Hf O Hf O O Hf Hf Hf O O Hf O O O Hf Hf O O O O Hf O Hf Hf O Hf O Hf O Hf O O Hf Hf O O O Hf O O O Hf O O Mg Lu O Mg O O O Mg Lu O Mg Lu Lu O O O", "tags": "011001110001000011001101111100011001001110000010100101100001111000110011111211222221112122211112112122211122112122221122112121221122211222111212111111111111111111", "positions_angstrom": [[9.02, 7.674, 6.377], [10.042, 7.728, 11.574], [3.682, 7.744, 10.614], [6.569, 7.898, 8.987], [5.704, 0.952, 8.029], [-0.033, 0.424, 19.019], [8.812, 7.627, 10.547], [3.746, 6.505, 12.853], [7.184, 9.766, 6.439], [5.627, 4.313, 5.811], [6.888, 3.154, 7.696], [9.212, 3.819, 13.055], [9.786, 10.264, 6.337], [10.114, 6.482, 6.715], [3.222, 9.884, 6.657], [6.782, 3.162, 6.068], [10.074, 6.653, 12.774], [1.158, 3.806, 11.978], [4.653, 4.762, 7.077], [9.652, 3.538, 6.352], [5.684, 6.097, 10.72], [1.041, 7.286, 10.954], [3.261, 10.345, 8.209], [5.891, 2.868, 10.074], [6.159, 4.384, 14.347], [2.227, 7.952, 9.986], [1.806, 9.502, 10.081], [0.777, 4.927, 15.865], [9.175, 4.836, 8.974], [6.327, 1.685, 5.577], [5.993, 0.391, 6.505], [3.189, 5.115, 10.887], [3.645, 1.419, 13.196], [0.166, 2.249, 6.21], [3.303, 5.57, 6.652], [10.05, 1.738, 11.621], [5.41, 5.811, 8.043], [2.508, 6.942, 7.069], [5.305, 2.903, 17.648], [5.926, 2.689, 11.709], [7.827, 8.686, 9.704], [2.224, 7.022, 8.662], [3.272, 8.268, 6.577], [9.987, 6.098, 8.307], [8.67, 9.215, 6.868], [1.891, 0.118, 6.036], [7.38, 9.862, 10.632], [4.352, 3.371, 7.913], [7.196, 1.832, 12.141], [10.084, 5.055, 5.905], [0.534, 0.724, 6.74], [9.646, 4.2, 10.401], [1.067, 7.062, 6.358], [2.544, 1.656, 10.05], [2.254, 0.718, 12.836], [8.748, 9.251, 8.489], [8.274, 3.358, 5.496], [9.363, 3.619, 7.935], [5.638, 2.512, 8.502], [4.472, 1.956, 11.884], [4.193, 6.342, 11.314], [6.797, 3.083, 15.098], [10.111, 3.4, 11.756], [4.597, 10.316, 5.937], [0.81, 0.624, 8.369], [6.348, 6.304, 9.243], [3.304, 3.955, 14.916], [1.823, 9.454, 15.988], [2.168, 0.381, 9.259], [7.698, 5.417, 9.238], [10.095, 9.264, 12.107], [1.357, 8.404, 17.231], [0.367, 0.279, 13.048], [1.531, 5.629, 17.162], [-0.158, 8.387, 19.349], [1.641, 0.423, 22.65], [1.663, 9.827, 18.956], [-0.021, 5.656, 19.167], [3.39, 6.822, 23.082], [3.39, 9.629, 23.023], [6.889, 9.631, 23.03], [6.892, 1.572, 23.081], [3.391, 4.38, 23.028], [5.346, 5.844, 17.508], [8.745, 8.45, 17.184], [7.141, 5.639, 14.671], [8.631, 4.426, 21.074], [3.39, 8.426, 19.271], [8.64, 7.147, 21.267], [8.64, 0.425, 22.653], [5.139, 9.674, 21.069], [6.87, 3.756, 19.523], [1.97, 4.966, 14.678], [5.24, 9.741, 18.879], [4.678, 4.791, 14.892], [1.641, 5.674, 22.655], [1.91, 0.313, 16.934], [3.289, 5.644, 19.091], [8.63, 9.675, 21.069], [3.213, 2.911, 13.714], [6.888, 4.382, 23.036], [5.14, 4.426, 21.074], [5.142, 0.424, 22.654], [8.922, 0.547, 17.067], [8.663, 4.453, 18.992], [4.905, 0.463, 17.082], [3.39, 1.57, 23.08], [-0.109, 3.01, 21.555], [6.872, 1.791, 17.002], [10.266, 2.034, 17.623], [1.638, 4.422, 21.072], [3.269, 8.854, 15.597], [3.392, 8.26, 21.552], [1.641, 1.895, 21.263], [5.141, 7.147, 21.269], [1.638, 9.67, 21.067], [1.677, 4.449, 18.996], [-0.299, 7.026, 17.745], [-0.112, 9.629, 23.02], [-0.108, 6.822, 23.08], [0.68, 9.602, 14.846], [1.613, 2.594, 18.15], [-0.109, 8.259, 21.551], [0.183, 3.47, 16.128], [6.891, 3.015, 21.558], [8.621, 9.774, 18.837], [6.892, 6.823, 23.083], [3.391, 3.011, 21.554], [6.92, 0.527, 18.702], [5.264, 9.704, 15.47], [-0.108, 1.57, 23.08], [8.639, 5.676, 22.658], [5.143, 1.897, 21.269], [3.38, 0.416, 19.186], [5.064, 4.464, 18.926], [5.142, 5.675, 22.658], [8.641, 1.899, 21.266], [-0.11, 4.38, 23.026], [6.932, 8.598, 19.449], [3.476, 1.881, 17.734], [3.51, 3.184, 19.437], [1.641, 7.144, 21.265], [10.214, 3.176, 19.41], [6.89, 8.264, 21.555], [5.98, 3.991, 12.731], [6.83, 8.504, 15.028], [8.104, 2.31, 13.818], [3.536, 7.106, 17.569], [5.324, 8.455, 17.259], [2.791, 3.233, 10.957], [3.089, 3.238, 16.287], [8.442, 3.013, 17.56], [9.349, 0.871, 14.124], [8.394, 0.814, 11.071], [1.759, 5.78, 12.541], [8.397, 5.994, 17.772], [8.961, 5.577, 13.943], [8.619, 9.763, 15.367], [6.901, 6.942, 16.552], [4.519, 0.508, 14.141], [10.145, 6.047, 15.561], [6.895, 0.499, 15.469]]}, "run_times": ["melt and quench of 2 cells with the learned potential PET-MAD, 64 runs (162 atoms): 2,270 to 4,951 s each on 4 vCPUs (AMD EPYC, Intel Xeon).", "r²SCAN relaxation, 128 runs (162 atoms): 87 to 965 s each on 16 vCPUs (AMD EPYC, Intel Xeon).", "HSE06 single point, 4 runs (162 atoms): 624 to 1,263 s each on 16 vCPUs (AMD EPYC, Intel Xeon)."]}